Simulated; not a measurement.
{"formula": "Bi2MnGeS6", "space_group": "R3", "property": "refractive index and optical absorption", "method": {"name": "r²SCAN by independent particles, moved to HSE06's gap, without excitons, local fields, phonons or spin–orbit coupling", "program": "dft", "known_error": "We have no test on magnets, and in our tests on 54 other crystals with direct gaps over 1.2 eV, it missed the refractive index measured below the gap by 3% on average."}, "notes": ["In a magnet one shift for all transitions is crude, and those within an ion's own shell, which colour many such crystals, are missing. Its magnetic order, with its orbitals, has less symmetry than the given structure, and so adds to any difference between polarisations. Domains, or warmth, would average that part out. If p, d or f levels of Bi form a band edge, spin–orbit coupling mixes them, which can brighten a weak or forbidden transition, though not one that parity forbids.", "HSE06 can hold up moments and open a false gap in a compound that is really a metal, as many with one d electron or a mixed valence are.", "The onsets share the error of HSE06's gap. In our tests on 44 magnetic insulators of 3d metals, HSE06 missed the measured gap, mostly an edge of absorption, by 0.7 eV on average, and was usually too wide.", "The remaining notes are on the crystal's structure and ground state.", "Without spin–orbit coupling, the gap in r²SCAN of a compound of Pb, Bi or Po can be far wider than the real one, as it is in PbTe and Bi₂Te₃.", "r²SCAN can choose the wrong magnetic order, or give one to a crystal that really has none."], "caution": "Some of these results are doubtful; see the notes after them.", "structure": {"cell": {"a": 6.749, "c": 17.117}, "sites": [["Bi", "3a", 0, 0, 0], ["Bi", "3a", 0, 0, 0.5018], ["Mn", "3a", 0, 0, 0.7111], ["Ge", "3a", 0, 0, 0.2063], ["S", "9b", -0.0224, 0.5865, 0.4454], ["S", "9b", 0.0785, 0.337, 0.2782]], "relaxed_in": "r²SCAN", "starting_structure": "a calculated one from the Alexandria database"}, "values": {"refractive_index_at_long_wavelengths": 3.39, "electronic_permittivity": 11.5, "refractive_index_at_589_nm": 3.02, "refractive_index_at_589_nm_by_polarisation": {"across c": 3.04, "along c": 2.97}, "birefringence_at_long_wavelengths": 0.134, "birefringence_at_589_nm": 0.243, "abbe_number": null, "onset_of_direct_absorption_at_1_per_μm_eV": 1.4, "onset_above_band_gap_eV": 0.19, "onset_of_direct_absorption_at_10_per_μm_eV": 1.54, "direct_absorption_at_589_nm_per_μm": 19, "efficiency_of_an_ideal_solar_cell_0.5_μm_thick_by_direct_absorption_percent": 28.1}, "ground_state": {"method": "r²SCAN", "program": "dft", "energy_above_hull_meV_per_atom": 123, "magnetic_order": "antiferromagnetic"}, "notes_on_the_results": {"notes": ["Every transition is moved up by 0.65 eV, which makes the least direct gap 1.32 eV, as in HSE06. The band gap in HSE06 is 1.21 eV, and without phonons nothing is absorbed between the two.", "The transition across r²SCAN's least direct gap is weak: its Kane energy 2|p|²/m is 0.01 eV, as a mean over polarisations (0.02 across c and 0.00 along c). The first transition at that point whose mean Kane energy is 1 eV or more lies 2.20 eV higher.", "The polarisations' onsets lie close together: their spread, from where one reaches 1 per μm to where all do, is 0.08 eV.", "Up to 8 eV, the mean ε₂, smoothed by 0.1 eV, has peaks of 8.6 at 1.8 eV and 17 at 4.4 eV.", "Light of 589 nm lies above the direct gap, so the index there is the real part of a complex one, which we haven't tested and which can change fast with the wavelength. The mean index doesn't rise from 656 nm to 486, where it is 3.56 and 3.37, so it has no Abbe number.", "Sunlight (AM1.5G) offers 39.4 mA/cm² above the band gap of 1.21 eV, of which a film 500 nm thick on a mirror, with no reflection at its front, absorbs 33.5 by direct transitions. With only the radiative loss of a perfect absorber with that gap, a film's efficiency would be 28.1%.", "The order of its spins splits polarisations that the given structure makes alike, so the spread of the onsets is unsure, and the birefringence may owe something to that order.", "The remaining notes are on the crystal's structure and ground state.", "In its magnetic order, a distortion strains the crystal by up to 0.5% and shifts atoms by up to 0.01 Å, which is averaged out in the structure that is given."]}, "run_times": {"this_property": ["HSE06 single point with band energies (20 atoms, 18 k-points, bands at 9 k-points, spin-polarised): 3.5 min on 16 vCPUs (AMD EPYC).", "r²SCAN single point with independent-particle optics (20 atoms, 90 k-points, 45-point k-mesh for the optics, 189 bands, k·p interpolation between the k-points, spin-polarised): 2.2 min on 16 vCPUs (AMD EPYC).", "r²SCAN single point with independent-particle optics (20 atoms, 90 k-points, 1 k-point for the optics, 39 empty bands, spin-polarised): 79 s on 16 vCPUs (AMD EPYC).", "Together these used 1.9 vCPU-hours."]}}